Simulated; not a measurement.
{"film": "amorphous In–Ga–Zn oxide (In:Ga:Zn = 3:2:1)", "defect": "one added H", "method": "Plane-wave PAW DFT in VASP 6.6.1, with the potentials In_d, Ga_d_GW, Zn, O and H, at 450 eV, in a periodic amorphous cell of about 72 metal atoms, made self-consistent at the one k-point (¼, ¼, ¼). Each run begins with a rough one in PBEsol, which in a charged cell gives a BRMIX warning, as it starts from neutral atoms. Every run is a single point at a structure that r²SCAN relaxed in our DFT code, in a cell that a learned potential had quenched. A defect's structure is a minimum from a search about one site. It needn't be the lowest there, nor its charge the stable one. The cell has one defect for about 100 O, and a uniform background cancels any charge. Its O are matched to the perfect film's by the least movement, which also names any vacant site, and a distance from the defect is from the nearest of that site and its H. The O K edge is the absorption of X-rays by one O's 1s electron, in the dipole approximation, as the mean of three polarisations. The cell is made self-consistent, without spin, with a whole 1s electron or half of one taken from that O and from the cell, in the meta-GGA r²SCAN or LAK. With that density held, the empty levels are found at four special k-points. A line's energy is its level, plus the cost in total energy of the whole hole in the same functional, plus one constant for each method, which puts crystalline ZnO's highest peak at 537.6 eV, the median of seven published spectra, which span 1.1 eV. Lines are Gaussians, 1 eV wide at half height, and there are no vibrations or excitations of a second electron. Everything is for 528 to 548 eV. The edge is where the cross-section first reaches 0.25 Mb, the mean energy is weighted by it, and a peak is a maximum that stands out by 3% of the highest. An initial-state shift is the depth of r²SCAN's 1s level with no hole, less the mean in the perfect cell. For that, the levels of the half of the atoms that lie furthest from the defect are aligned with the perfect cell's. The O is the hydroxyl's, or at a vacancy the one within 4 Å whose level the vacancy changes most, up or down. It's compared with the O at the same site of the perfect film. A film's spectrum would be the mean over all its O. The initial-state shifts aren't corrected for the charged defect's periodic images or background. In, Ga and Zn count as bonded to O within 2.65, 2.35 and 2.5 Å, and to H within 2.45, 2.2 and 2.25, and H to O within 1.3.", "film's_making": "The film is modelled by 8 cubic, periodic and stoichiometric cells of 174 atoms, with no surface and no hydrogen of their own. A learned potential cooled each from a melt, at 10 K/ps from 1,900 to 700 K, at no pressure. r²SCAN relaxed the cells to zero pressure, though a cube keeps a shear stress of about 1 GPa, and aged them: it put a vacancy (neutral, and +2) or a proton at each O, or a hydride beside each metal atom, relaxed, undid that and relaxed again, and kept any form that was over 0.04 eV lower with no O–O or metal–metal bond. A wider search can still find lower ones. A sputtered or ALD film isn't made so, and its structure may differ.", "known_errors": "At three sites in r²SCAN with a whole hole, a 3×3×3 mesh in place of the four k-points changed the cross-section by 1% on average, and moved the edge and peaks by at most 0.1 eV, though a faint peak can come or go. No larger cell was tried, and no second code has repeated a spectrum.", "lab_check": "Six measured peaks of crystalline β-Ga₂O₃, In₂O₃ and Mg(OH)₂ were compared with our nearest ones. On the scale that we had fixed beforehand, from the highest peaks of ZnO and MgO, r²SCAN's with a whole hole were 1.0 eV off on average, or 30% of the peaks' spacing, which misses our bar of 15%. That matched different peaks of MgO, so after seeing the spectra we set the scale here on ZnO alone. On it the miss is 0.5 eV (15%) with a whole hole in either functional, which is no fresh test. Half a hole does as well on the oxides, but gives no separate first peak in the hydroxide. The heights weren't checked, and we found no measured spectrum of a film like these or of a defect.", "series": "O K edges: added H atoms in amorphous In–Ga–Zn oxide (In:Ga:Zn = 3:2:1)", "cell": {"name": "cell 1, site 157", "atoms_with_no_defect": "In36 Ga24 Zn12 O102", "side_Å": 13.07, "film's_density_g/cm³": 6.15}, "charge": "+1", "hydrogen_is": "a hydroxyl", "atoms_within_4_Å_of_the_defect_or_described_below,_by_their_numbers_in_this_cell,_xyz_in_Å": "H 174: 0.00 0.00 0.00; O 73: -0.97 -0.06 -0.30; O 151: 1.54 -0.01 0.36; Ga 48: -1.05 -0.21 -2.16; O 125: -0.36 1.79 1.72; In 10: -2.22 1.19 0.78; O 157: 0.62 -1.03 -2.40; O 99: 0.01 -2.74 0.43; In 7: 2.47 0.37 -1.40; In 12: 1.91 -1.94 1.10; O 139: 0.44 -1.26 2.71; In 4: 1.98 1.98 1.27; In 0: -1.41 -2.06 1.82; Ga 54: -0.06 0.49 3.14; O 106: -2.00 -0.14 2.71; O 156: 2.54 2.35 -0.72; O 153: -1.26 1.28 -3.20; In 17: 0.52 -3.27 -1.60; O 137: -2.80 -0.81 -2.44; O 104: 1.72 1.17 3.22; O 110: 2.41 -3.06 -0.77", "about_this_form": ["The film doesn't go back once this defect is undone, so its changes include a lasting rearrangement."], "O": "atom 73", "is": "a hydroxyl's O", "neighbours_(and_how_many_O_each_metal_has)": "Ga at 1.87 Å (4 O), In at 2.07 Å (6 O); H at 1.019 Å", "from_the_defect_Å": 1.02, "in_the_perfect_film": "Ga at 1.84 Å (4 O), In at 2.04 Å (6 O), In at 2.28 Å (6 O)", "moved_from_there_Å": 0.46, "initial-state_shift_in_r²SCAN_eV": 0.86, "of_which_the_change_from_the_perfect_film_eV": 1.2, "absorption_in_the_perfect_film": {"cross-section_in_Mb_at_every_0.5_eV_from_528_eV": {"r²SCAN, whole hole": "0.00 0.00 0.00 0.00 0.01 0.02 0.08 0.19 0.33 0.48 0.68 0.83 0.93 0.94 0.79 0.73 0.74 0.67 0.74 0.85 0.87 0.83 0.71 0.62 0.60 0.60 0.54 0.44 0.38 0.36 0.31 0.26 0.24 0.23 0.24 0.25 0.24 0.26 0.29 0.31 0.35", "r²SCAN, half a hole": "0.00 0.00 0.00 0.00 0.02 0.05 0.12 0.21 0.30 0.42 0.58 0.78 0.92 0.89 0.86 0.87 0.78 0.78 0.89 0.99 1.05 1.04 0.95 0.86 0.82 0.79 0.68 0.58 0.54 0.47 0.40 0.33 0.30 0.30 0.29 0.26 0.27 0.29 0.31 0.35 0.38", "LAK, whole hole": "0.00 0.00 0.00 0.00 0.01 0.03 0.10 0.21 0.33 0.47 0.67 0.78 0.89 0.90 0.77 0.74 0.73 0.65 0.72 0.84 0.86 0.81 0.69 0.60 0.57 0.58 0.53 0.44 0.38 0.34 0.29 0.26 0.23 0.22 0.23 0.23 0.23 0.25 0.28 0.31 0.34"}, "peaks_in_eV_(and_Mb)": {"r²SCAN, whole hole": "534.3 (0.96), 537.9 (0.87)", "r²SCAN, half a hole": "534.1 (0.92), 538.2 (1.06)", "LAK, whole hole": "534.3 (0.92), 537.9 (0.86)"}, "edge_eV": {"r²SCAN, whole hole": 531.7, "r²SCAN, half a hole": 531.75, "LAK, whole hole": 531.64}, "mean_energy_eV": {"r²SCAN, whole hole": 538.19, "r²SCAN, half a hole": 538.5, "LAK, whole hole": 538.16}}, "absorption_with_the_defect": {"cross-section_in_Mb_at_every_0.5_eV_from_528_eV": {"r²SCAN, whole hole": "0.00 0.00 0.00 0.00 0.00 0.00 0.00 0.00 0.02 0.06 0.15 0.31 0.41 0.50 0.63 0.71 0.75 0.69 0.64 0.72 0.94 1.22 1.29 1.29 1.23 1.05 0.91 0.80 0.70 0.55 0.42 0.37 0.37 0.34 0.32 0.33 0.34 0.33 0.33 0.34 0.35", "r²SCAN, half a hole": "0.00 0.00 0.00 0.00 0.00 0.00 0.00 0.01 0.04 0.09 0.18 0.28 0.37 0.49 0.58 0.64 0.68 0.64 0.61 0.65 0.81 0.90 0.85 0.83 0.93 1.09 1.38 1.58 1.40 1.03 0.73 0.60 0.52 0.47 0.47 0.46 0.43 0.40 0.40 0.42 0.42", "LAK, whole hole": "0.00 0.00 0.00 0.00 0.00 0.00 0.00 0.00 0.02 0.06 0.14 0.29 0.39 0.47 0.61 0.72 0.77 0.71 0.65 0.70 0.91 1.23 1.29 1.28 1.20 0.99 0.83 0.75 0.67 0.56 0.44 0.38 0.37 0.35 0.32 0.33 0.33 0.32 0.32 0.33 0.34"}, "peaks_in_eV_(and_Mb)": {"r²SCAN, whole hole": "535.9 (0.75), 539.4 (1.29)", "r²SCAN, half a hole": "536.0 (0.68), 538.5 (0.90), 541.5 (1.58)", "LAK, whole hole": "536.0 (0.77), 538.9 (1.30)"}, "edge_eV": {"r²SCAN, whole hole": 533.31, "r²SCAN, half a hole": 533.36, "LAK, whole hole": 533.37}, "mean_energy_eV": {"r²SCAN, whole hole": 539.73, "r²SCAN, half a hole": 540.4, "LAK, whole hole": 539.74}}, "change_from_the_perfect_film_eV": {"edge": {"r²SCAN, whole hole": 1.61, "r²SCAN, half a hole": 1.6, "LAK, whole hole": 1.73}, "mean energy": {"r²SCAN, whole hole": 1.55, "r²SCAN, half a hole": 1.9, "LAK, whole hole": 1.58}}, "run_times": ["r²SCAN ground state, with core levels and field gradients, in VASP, 2 runs (174 to 175 atoms): 656 to 734 s each on 16 vCPUs (AMD EPYC).", "r²SCAN single point with a core hole, and its absorption at that density, in VASP, 2 runs (174 to 175 atoms): 1,875 to 2,007 s each on 16 vCPUs (Intel Xeon).", "r²SCAN single point with half a core hole, and its absorption at that density, in VASP, 2 runs (174 to 175 atoms): 1,703 to 1,834 s each on 16 vCPUs (AMD EPYC, Intel Xeon).", "LAK single point with a core hole, and its absorption at that density, in VASP, 2 runs (174 to 175 atoms): 2,005 to 2,040 s each on 16 vCPUs (Intel Xeon).", "LAK ground state, with core levels and field gradients, in VASP, 2 runs (174 to 175 atoms): 578 to 875 s each on 16 vCPUs (AMD EPYC)."]}